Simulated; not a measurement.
{"series": "Wet etching by HF, with 3 further water molecules: Si–OSiH₃, with OH or H on the centre", "what_changes": "the number of H groups on the centre", "about": "These values are gathered from the members' own records, and the series may have further members that aren't given here. A pair of members is compared in the methods that have both. The methods disagree on it if two put it in opposite orders, each by more than any stated margin, and it's otherwise too close to tell if one is within that margin. Signs are counted likewise. A percentage is null where the mean size is within the margin. Agreement between methods doesn't show that they're right.", "quantities": [{"quantity": "the free-energy barrier at 25 °C, in kJ/mol, as the largest rise from the separate reactants, their complex or an intermediate", "methods_and_checks": ["Each cluster is a free molecule, whose name gives the bond that breaks after a dash, or as atoms 1 and 2 of its SMILES, and one step's rate isn't a film's etch rate. The functionals' values are def2-TZVPD single points by PySCF 2.15.1, in SMD water unless another continuum is named, on B3LYP-D4's structures, which a learned potential proposed, and with B3LYP-D4's vibrations. Any CCSD(T) is Psi4 1.11's DLPNO, with MP2's correction to the basis limit and ωB97M-V's solvation. The separate reactants are the cluster alone, and the etchant with its waters, each at 1 mol/L but for water, which is pure. Every method's barrier is along the path whose top is the lowest found by ωB97M-V, though it may start from a minimum beside that path, and every method's highest free energy is on that same path, which needn't be the lowest by the other methods. These calculations missed their check against measurements. ωB97M-V's barriers are 13 kJ/mol (17%) off on average for molecules in water, and order 49 of 53 clearly different pairs rightly, but its differences are about as far off as the measured ones are large. Against films' etch rates it's 27 kJ/mol (30%) off for Si, Ge and their compounds, and 44 (54%) too low for metals' oxides. It orders only 24 of 35 clear pairs of films rightly, and wrongly makes nitride faster than silica in dilute HF, and Ge slower than Si in H₂O₂."], "members": [{"member": "Si(OH)₃–OSiH₃", "note": "Associative.", "ωB97M-V": 56.7, "PBE0-D3(BJ)": 58.3, "r²SCAN-D4": 49.1, "LC-ωPBE-D3(BJ)": 59.0, "CCSD(T)": 66.8, "ωB97M-V in C-PCM": 67.5}, {"member": "SiH(OH)₂–OSiH₃", "note": "Associative.", "ωB97M-V": 53.9, "PBE0-D3(BJ)": 55.6, "r²SCAN-D4": 47.7, "LC-ωPBE-D3(BJ)": 58.0, "CCSD(T)": 62.4, "ωB97M-V in C-PCM": 60.2}, {"member": "SiH₂(OH)–OSiH₃", "note": "Associative.", "ωB97M-V": 47.2, "PBE0-D3(BJ)": 44.1, "r²SCAN-D4": 37.2, "LC-ωPBE-D3(BJ)": 46.2, "CCSD(T)": 60.1, "ωB97M-V in C-PCM": 58.9}, {"member": "SiH₃–OSiH₃", "note": "Associative.", "ωB97M-V": 52.5, "PBE0-D3(BJ)": 51.0, "r²SCAN-D4": 45.7, "LC-ωPBE-D3(BJ)": 52.1, "CCSD(T)": 64.6, "ωB97M-V in C-PCM": 62.7}], "agreement": {"margin": 4.0, "all methods": {"on_each_member's_sign": {"agree": 4, "disagree": 0}, "on_each_pair's_order": {"agree": 1, "disagree": 0, "too_close_to_tell": 5}}, "PBE0-D3(BJ) against ωB97M-V": {"on_each_member's_sign": {"agree": 4, "disagree": 0}, "on_each_pair's_order": {"agree": 4, "disagree": 0, "too_close_to_tell": 2}, "mean_difference": -0.325, "mean_absolute_difference_as_percent_of_the_mean_size": 3.8, "mean_absolute_difference_in_changes_between_members_as_percent_of_their_mean_size": 58.5}, "r²SCAN-D4 against ωB97M-V": {"on_each_member's_sign": {"agree": 4, "disagree": 0}, "on_each_pair's_order": {"agree": 3, "disagree": 0, "too_close_to_tell": 3}, "mean_difference": -7.65, "mean_absolute_difference_as_percent_of_the_mean_size": 14.6, "mean_absolute_difference_in_changes_between_members_as_percent_of_their_mean_size": 40.8}, "LC-ωPBE-D3(BJ) against ωB97M-V": {"on_each_member's_sign": {"agree": 4, "disagree": 0}, "on_each_pair's_order": {"agree": 4, "disagree": 0, "too_close_to_tell": 2}, "mean_difference": 1.25, "mean_absolute_difference_as_percent_of_the_mean_size": 3.7, "mean_absolute_difference_in_changes_between_members_as_percent_of_their_mean_size": 60.2}, "CCSD(T) against ωB97M-V": {"on_each_member's_sign": {"agree": 4, "disagree": 0}, "on_each_pair's_order": {"agree": 2, "disagree": 0, "too_close_to_tell": 4}, "mean_difference": 10.9, "mean_absolute_difference_as_percent_of_the_mean_size": 20.7, "mean_absolute_difference_in_changes_between_members_as_percent_of_their_mean_size": 50.8}, "ωB97M-V in C-PCM against ωB97M-V": {"on_each_member's_sign": {"agree": 4, "disagree": 0}, "on_each_pair's_order": {"agree": 2, "disagree": 0, "too_close_to_tell": 4}, "mean_difference": 9.75, "mean_absolute_difference_as_percent_of_the_mean_size": 18.5, "mean_absolute_difference_in_changes_between_members_as_percent_of_their_mean_size": 56.2}}}, {"quantity": "the path's highest free energy above the separate reactants at 25 °C, in kJ/mol", "methods_and_checks": ["Each cluster is a free molecule, whose name gives the bond that breaks after a dash, or as atoms 1 and 2 of its SMILES, and one step's rate isn't a film's etch rate. The functionals' values are def2-TZVPD single points by PySCF 2.15.1, in SMD water unless another continuum is named, on B3LYP-D4's structures, which a learned potential proposed, and with B3LYP-D4's vibrations. Any CCSD(T) is Psi4 1.11's DLPNO, with MP2's correction to the basis limit and ωB97M-V's solvation. The separate reactants are the cluster alone, and the etchant with its waters, each at 1 mol/L but for water, which is pure. Every method's barrier is along the path whose top is the lowest found by ωB97M-V, though it may start from a minimum beside that path, and every method's highest free energy is on that same path, which needn't be the lowest by the other methods. These calculations missed their check against measurements. ωB97M-V's barriers are 13 kJ/mol (17%) off on average for molecules in water, and order 49 of 53 clearly different pairs rightly, but its differences are about as far off as the measured ones are large. Against films' etch rates it's 27 kJ/mol (30%) off for Si, Ge and their compounds, and 44 (54%) too low for metals' oxides. It orders only 24 of 35 clear pairs of films rightly, and wrongly makes nitride faster than silica in dilute HF, and Ge slower than Si in H₂O₂."], "members": [{"member": "Si(OH)₃–OSiH₃", "ωB97M-V": 56.7, "PBE0-D3(BJ)": 58.3, "r²SCAN-D4": 49.1, "LC-ωPBE-D3(BJ)": 59.0, "CCSD(T)": 66.8, "ωB97M-V in C-PCM": 67.5}, {"member": "SiH(OH)₂–OSiH₃", "ωB97M-V": 53.9, "PBE0-D3(BJ)": 55.6, "r²SCAN-D4": 47.7, "LC-ωPBE-D3(BJ)": 58.0, "CCSD(T)": 62.4, "ωB97M-V in C-PCM": 60.2}, {"member": "SiH₂(OH)–OSiH₃", "ωB97M-V": 47.2, "PBE0-D3(BJ)": 44.1, "r²SCAN-D4": 37.2, "LC-ωPBE-D3(BJ)": 46.2, "CCSD(T)": 60.1, "ωB97M-V in C-PCM": 58.9}, {"member": "SiH₃–OSiH₃", "ωB97M-V": 52.5, "PBE0-D3(BJ)": 51.0, "r²SCAN-D4": 45.7, "LC-ωPBE-D3(BJ)": 52.1, "CCSD(T)": 64.6, "ωB97M-V in C-PCM": 62.7}], "agreement": {"margin": 4.0, "all methods": {"on_each_member's_sign": {"agree": 4, "disagree": 0}, "on_each_pair's_order": {"agree": 1, "disagree": 0, "too_close_to_tell": 5}}, "PBE0-D3(BJ) against ωB97M-V": {"on_each_member's_sign": {"agree": 4, "disagree": 0}, "on_each_pair's_order": {"agree": 4, "disagree": 0, "too_close_to_tell": 2}, "mean_difference": -0.325, "mean_absolute_difference_as_percent_of_the_mean_size": 3.8, "mean_absolute_difference_in_changes_between_members_as_percent_of_their_mean_size": 58.5}, "r²SCAN-D4 against ωB97M-V": {"on_each_member's_sign": {"agree": 4, "disagree": 0}, "on_each_pair's_order": {"agree": 3, "disagree": 0, "too_close_to_tell": 3}, "mean_difference": -7.65, "mean_absolute_difference_as_percent_of_the_mean_size": 14.6, "mean_absolute_difference_in_changes_between_members_as_percent_of_their_mean_size": 40.8}, "LC-ωPBE-D3(BJ) against ωB97M-V": {"on_each_member's_sign": {"agree": 4, "disagree": 0}, "on_each_pair's_order": {"agree": 4, "disagree": 0, "too_close_to_tell": 2}, "mean_difference": 1.25, "mean_absolute_difference_as_percent_of_the_mean_size": 3.7, "mean_absolute_difference_in_changes_between_members_as_percent_of_their_mean_size": 60.2}, "CCSD(T) against ωB97M-V": {"on_each_member's_sign": {"agree": 4, "disagree": 0}, "on_each_pair's_order": {"agree": 2, "disagree": 0, "too_close_to_tell": 4}, "mean_difference": 10.9, "mean_absolute_difference_as_percent_of_the_mean_size": 20.7, "mean_absolute_difference_in_changes_between_members_as_percent_of_their_mean_size": 50.8}, "ωB97M-V in C-PCM against ωB97M-V": {"on_each_member's_sign": {"agree": 4, "disagree": 0}, "on_each_pair's_order": {"agree": 2, "disagree": 0, "too_close_to_tell": 4}, "mean_difference": 9.75, "mean_absolute_difference_as_percent_of_the_mean_size": 18.5, "mean_absolute_difference_in_changes_between_members_as_percent_of_their_mean_size": 56.2}}}, {"quantity": "the free energy of the whole reaction with the neutral reagent, between separate molecules with no explicit water at 25 °C, in kJ/mol", "methods_and_checks": ["Each cluster is a free molecule, whose name gives the bond that breaks after a dash, or as atoms 1 and 2 of its SMILES, and one step's rate isn't a film's etch rate. The functionals' values are def2-TZVPD single points by PySCF 2.15.1, in SMD water unless another continuum is named, on B3LYP-D4's structures, which a learned potential proposed, and with B3LYP-D4's vibrations. Any CCSD(T) is Psi4 1.11's DLPNO, with MP2's correction to the basis limit and ωB97M-V's solvation. The separate reactants are the cluster alone, and the etchant with its waters, each at 1 mol/L but for water, which is pure.", "Against eight measured equilibria, ωB97M-V's net reactions are 28 kJ/mol (109%) too favourable for the four in which HF replaces a borate's OH, and 6 (47%) off on average for the rest.", "Against the NBS tables (Wagman et al., J. Phys. Chem. Ref. Data 11, Suppl. 2, 1982), ωB97M-V in SMD hydrates a lone HF 14 kJ/mol (43%) too weakly, and a water 4 kJ/mol (16%) too strongly, which by itself makes the side with HF too high."], "members": [{"member": "Si(OH)₃–OSiH₃", "ωB97M-V": -29.5, "PBE0-D3(BJ)": -27.8, "r²SCAN-D4": -32.4, "LC-ωPBE-D3(BJ)": -26.5, "CCSD(T)": -28.0, "ωB97M-V in C-PCM": -26.4}, {"member": "SiH(OH)₂–OSiH₃", "ωB97M-V": -31.6, "PBE0-D3(BJ)": -29.6, "r²SCAN-D4": -33.5, "LC-ωPBE-D3(BJ)": -29.1, "CCSD(T)": -29.6, "ωB97M-V in C-PCM": -28.3}, {"member": "SiH₂(OH)–OSiH₃", "ωB97M-V": -28.9, "PBE0-D3(BJ)": -26.6, "r²SCAN-D4": -30.8, "LC-ωPBE-D3(BJ)": -26.2, "CCSD(T)": -26.7, "ωB97M-V in C-PCM": -25.6}, {"member": "SiH₃–OSiH₃", "ωB97M-V": -26.1, "PBE0-D3(BJ)": -23.7, "r²SCAN-D4": -27.6, "LC-ωPBE-D3(BJ)": -23.4, "CCSD(T)": -24.0, "ωB97M-V in C-PCM": -22.6}], "agreement": {"margin": 4.0, "all methods": {"on_each_member's_sign": {"agree": 4, "disagree": 0}, "on_each_pair's_order": {"agree": 1, "disagree": 0, "too_close_to_tell": 5}}, "PBE0-D3(BJ) against ωB97M-V": {"on_each_member's_sign": {"agree": 4, "disagree": 0}, "on_each_pair's_order": {"agree": 1, "disagree": 0, "too_close_to_tell": 5}, "mean_difference": 2.1, "mean_absolute_difference_as_percent_of_the_mean_size": 7.2, "mean_absolute_difference_in_changes_between_members_as_percent_of_their_mean_size": null}, "r²SCAN-D4 against ωB97M-V": {"on_each_member's_sign": {"agree": 4, "disagree": 0}, "on_each_pair's_order": {"agree": 1, "disagree": 0, "too_close_to_tell": 5}, "mean_difference": -2.05, "mean_absolute_difference_as_percent_of_the_mean_size": 7.1, "mean_absolute_difference_in_changes_between_members_as_percent_of_their_mean_size": null}, "LC-ωPBE-D3(BJ) against ωB97M-V": {"on_each_member's_sign": {"agree": 4, "disagree": 0}, "on_each_pair's_order": {"agree": 1, "disagree": 0, "too_close_to_tell": 5}, "mean_difference": 2.73, "mean_absolute_difference_as_percent_of_the_mean_size": 9.4, "mean_absolute_difference_in_changes_between_members_as_percent_of_their_mean_size": null}, "CCSD(T) against ωB97M-V": {"on_each_member's_sign": {"agree": 4, "disagree": 0}, "on_each_pair's_order": {"agree": 1, "disagree": 0, "too_close_to_tell": 5}, "mean_difference": 1.95, "mean_absolute_difference_as_percent_of_the_mean_size": 6.7, "mean_absolute_difference_in_changes_between_members_as_percent_of_their_mean_size": null}, "ωB97M-V in C-PCM against ωB97M-V": {"on_each_member's_sign": {"agree": 4, "disagree": 0}, "on_each_pair's_order": {"agree": 1, "disagree": 0, "too_close_to_tell": 5}, "mean_difference": 3.3, "mean_absolute_difference_as_percent_of_the_mean_size": 11.4, "mean_absolute_difference_in_changes_between_members_as_percent_of_their_mean_size": null}}}]}